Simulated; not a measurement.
{"kind": "the pinning of a ferroelectric domain wall by a point defect", "material": "PbTiO₃", "phase": "the tetragonal perovskite (P4mm), whose non-polar parent is cubic", "condition": "a bulk crystal with a and b held at SrTiO₃'s measured lattice constant (doi:10.1007/s002690000103) and c relaxed, as in an epitaxial film", "wall": "180° wall on (100)", "defect": "Ta in place of Ti, with a charge of +1", "site": "at (0.5, 0.5, 0.5) of the non-polar parent's cell", "method": "Plane-wave PAW DFT at 0 K, with no applied field and no zero-point energy, in our DFT code, whose builds are named with the runs below. The main method is r²SCAN+rVV10, on whose forces the structures were relaxed. The periodic cell has 180 sites and two walls, and is 35 Å long. Its vectors are held at the clean cell's, midway through a step. The defect repeats every 7.8 Å along the wall, one to 65 Å², and every energy is for that area. A uniform background balances its charge, with no correction. Its images make a charged sheet, whose field can attract a wall that is more polarisable than a domain. One wall was put at 4 places, 3.9 Å apart. At each, the defect began on its own site, wherever the switching had carried that, and its diffusion wasn't searched. Deep in a domain the defect lies 9.8 Å or more from either wall. Each time DFT relaxed it, the learned potential PET-MAD then relaxed 11 shaken copies, and DFT tried the lowest other forms that it found, and those from the wall's other places, if any. A wall's stated distance leaves out any slide or lean of under a fifth of a step. At its lowest place, the host's moves and any empty site count from a clean cell whose wall lies only about there, which can shift them by 0.1 Å or more. A climbing elastic band joins each place to the next. It began on the clean wall's path, and on another too where PET-MAD found a lower one from other orders of the moving rows. The wall was held flat, so that all the rows of atoms in one plane reverse together, and PET-MAD proposed the band's steps. A wall that moves row by row meets lower barriers. The values in r²SCAN, PBEsol, LDA and HSE06 are single points on the main method's structures, which tend to agree better than separate relaxations would. In one test such points' barriers in the LDA and HSE06 changed by 15 mJ/m² with the cell's length, or about a fifth of a typical 180° wall's. VASP 6.6.1 repeated the main method's points, with its own PAW potentials at 600 eV. Our DFT code's energies are on a shifted 2×2×1 k-mesh, at a cutoff of 540 eV (510 in HSE06). Its search for lower electronic states was on for each of those points, which were closed shells, without spin.", "numerical_checks": "For 55 cases in AlN, GaN and ZnO, a cell of 1.5 or 2 times the area, with longer columns, changed 54 bindings by 0.012 eV on average (7% of their mean size, and 0.15 eV at most, though some under 0.04 eV rose by half or more), and one by 0.22 eV, or 46% (GaN's N vacancy with a charge of +3, which took another form in the wider cell). But the barrier through the defect, less the clean wall's, fell in 46 of the 47 that have one, on average by about 100% of its mean size, and in nine enough to change its sign. For three defects in PbTiO₃, at 2.25 times the area, those two changes were 27% and 87%. For six at HfO₂'s Pbca wall, at twice the area, they were 7% and 104%, and for a charged vacancy the second changed sign. At another of HfO₂'s (010) walls three bindings fell by 8 to 38%, most for a charged vacancy that had held the wall partway through a step. So barriers, and such bindings, hold only for the cell that is named. Other walls of fluorites, and the niobates, hadn't been compared so. In 16 cases VASP's bindings on the same structures differed by 4% on average. Three times as many shaken copies changed none of 15 defects in AlN, HfO₂ and PbTiO₃ by over 1 meV, but shakes can miss a lower form altogether. Only fluorites can have had such starts, and the method says if they did. ", "series": ["The 180° wall on (100), in PbTiO₃, a bulk crystal with a and b held at SrTiO₃'s measured lattice constant (doi:10.1007/s002690000103) and c relaxed, as in an epitaxial film, with a defect at (0.5, 0.5, 0.5) of the non-polar parent's cell, in a supercell of 180 sites, changing the defect"], "lab_check": "No measured barrier or binding energy was found, nor any directly measured wall energy, so those are unchecked. The check on walls' widths was missed. In the main method PbTiO₃'s 90° wall has a width 2ξ of 3.5 Å, against 10 to 15 Å imaged at room temperature (65 to 77% less), and its energy of 70 mJ/m² is 40% above an estimate from those images (both as quoted in arXiv:cond-mat/0109257). Its 180° wall on SrTiO₃'s lattice goes from −90% to +90% in 1.4 cells, against 2 to 3 (arXiv:2209.01912). BaTiO₃'s 90° wall couldn't be compared, since its unstrained tetragonal phase is unstable at 0 K. PbTiO₃'s c/a is 1.086 in the main method and 1.167 in plain r²SCAN, against 1.064 at room temperature (2 and 10% more; doi:10.1107/S2052520616005114). Fe paired with an oxygen vacancy pins walls more than Nb does, as the hardening of PZT suggests (PMC5458888).", "frame": "The wall lies in the xy plane, with the domain A above it and B below, and a step moves it upwards, so that B grows. From the non-polar parent, A's cations are shifted against its anions towards +x, and B's towards −x, and at a 90° wall both towards +z as well. A row is a line of atoms along x.", "meanings": "The binding energy is how far the lowest of the wall's places lies below the defect deep in the domain that it prefers. It's about zero or negative for a defect that repels the wall. The highest climb is the largest rise from any place to a later one as the wall passes, where steps beyond those calculated are taken to have the clean barrier.", "binding_energy_eV": {"r²SCAN+rVV10": 0.044, "r²SCAN": 0.043, "PBEsol": 0.04, "LDA": 0.037, "HSE06": 0.05, "r²SCAN+rVV10 in VASP": 0.047}, "energy_deep_in_B_less_that_deep_in_A_eV": {"r²SCAN+rVV10": 0.0, "r²SCAN": 0.001, "PBEsol": 0.001, "LDA": 0.002, "HSE06": 0.002, "r²SCAN+rVV10 in VASP": 0.0}, "barrier_of_the_step_through_the_defect_upwards_and_downwards_eV": {"r²SCAN+rVV10": [0.274, 0.272], "r²SCAN": [0.287, 0.286], "PBEsol": [0.269, 0.268], "LDA": [0.307, 0.308], "HSE06": [0.355, 0.355], "r²SCAN+rVV10 in VASP": [0.267, 0.265]}, "highest_climb_to_pass_the_defect_upwards_and_downwards_eV": {"r²SCAN+rVV10": [0.361, 0.361], "r²SCAN": [0.375, 0.374], "PBEsol": [0.357, 0.356], "LDA": [0.398, 0.396], "HSE06": [0.454, 0.452], "r²SCAN+rVV10 in VASP": [0.363, 0.363]}, "as_the_wall_passes": {"states": ["defect deep in A", "wall 5.9 Å below the defect", "top of band 1", "wall 2.0 Å below the defect", "top of band 2", "wall 2.0 Å above the defect", "top of band 3", "wall 5.9 Å above the defect", "defect deep in B"], "energies_eV": {"r²SCAN+rVV10": [0.0, -0.01, 0.274, -0.044, 0.23, -0.042, 0.275, -0.009, 0.0], "r²SCAN": [0.0, -0.01, 0.287, -0.043, 0.244, -0.042, 0.288, -0.009, 0.001], "PBEsol": [0.0, -0.009, 0.274, -0.04, 0.229, -0.038, 0.275, -0.007, 0.001], "LDA": [0.0, -0.009, 0.31, -0.035, 0.272, -0.037, 0.312, -0.005, 0.002], "HSE06": [0.0, -0.011, 0.352, -0.05, 0.305, -0.049, 0.354, -0.007, 0.002], "r²SCAN+rVV10 in VASP": [0.0, -0.011, 0.273, -0.047, 0.22, -0.045, 0.273, -0.01, 0.0]}}, "in_r²SCAN+rVV10": {"clean_wall_energy_mJ_per_m2": 177, "single_domain": {"lattice_Å": {"a": 3.905, "c": 4.133}, "tensile_stress_GPa": {"a": 1.4, "c": 0.0}, "change_of_polarisation_as_the_wall_passes_by_Berry_phases_µC_per_cm2": 180.6}, "deep_in_A": {"Ta in place of Ti": {"distances_to_the_nearest_counter_ions_Å": [1.85, 1.98, 1.98, 1.98, 1.98, 2.25], "Bader_charge": 2.98}, "furthest_move_of_a_host_atom": "Pb, by 0.14 Å"}, "deep_in_B": {"Ta in place of Ti": {"distances_to_the_nearest_counter_ions_Å": [1.85, 1.98, 1.98, 1.98, 1.98, 2.25], "Bader_charge": 2.98}, "furthest_move_of_a_host_atom": "Pb, by 0.14 Å"}, "at_the_lowest_of_the_wall's_places": {"Ta in place of Ti": {"distances_to_the_nearest_counter_ions_Å": [1.89, 1.95, 1.96, 1.99, 2.0, 2.21], "Bader_charge": 2.99}, "furthest_move_of_a_host_atom": "Pb, by 0.23 Å"}}, "from_the_last_filled_level_to_the_first_empty_one_on_the_k-mesh_deep_in_A_deep_in_B_and_at_the_lowest_place_eV": {"r²SCAN+rVV10": [2.77, 2.77, 2.72], "HSE06": [3.67, 3.67, 3.61], "with_the_walls_and_no_defect": {"r²SCAN+rVV10": 2.76, "HSE06": 3.66}}, "structure_in_r²SCAN+rVV10": {"about": "The atoms within 3.9 Å of the defect at the lowest of the wall's places, in Å from it.", "atoms": ["Ta 0.000 0.000 0.000", "O 1.888 -0.030 0.001", "O -0.192 1.943 0.035", "O -0.067 -0.053 -1.955", "O -0.191 -1.985 0.038", "O -0.241 -0.028 1.983", "O -2.209 -0.023 -0.002", "Pb 1.926 -1.900 -2.070", "Pb -1.872 -2.007 2.037", "Pb -1.878 2.018 2.034", "Pb 1.937 2.097 -2.019", "Pb 2.332 -1.959 1.963", "Pb 2.329 1.966 1.964", "Pb -2.332 -1.887 -2.037", "Pb -2.310 2.067 -2.008", "Ti 0.064 -3.897 -0.006"]}, "run_times": ["r²SCAN+rVV10 relaxation of the unit cell in our DFT code, with starts or steps proposed by the learned potential PET-MAD, and its Berry phases, 2 runs (5 atoms): 31 to 37 s each on 8 vCPUs (AMD EPYC).", "r²SCAN+rVV10 relaxations and elastic bands of a clean wall in our DFT code, with starts or steps proposed by the learned potential PET-MAD (45 atoms): 1,074 s on 8 vCPUs (AMD EPYC).", "r²SCAN+rVV10 single points in our DFT code, with a search for lower electronic states, 2 runs (45 to 180 atoms): 263 to 1,122 s each on 8 vCPUs (AMD EPYC).", "r²SCAN+rVV10 relaxations and elastic bands of the clean wall in the defect's cell, in our DFT code, with starts or steps proposed by the learned potential PET-MAD (180 atoms): 1,959 s on 16 vCPUs (AMD EPYC).", "r²SCAN+rVV10 relaxations of the defect with the wall at one place, in our DFT code, with starts or steps proposed by the learned potential PET-MAD, 6 runs (180 atoms): 269 to 615 s each on 16 vCPUs (AMD EPYC).", "r²SCAN+rVV10 relaxations in our DFT code, where the defect's forms at the wall's places differed, from each other's: 12 s on 16 vCPUs (AMD EPYC).", "r²SCAN+rVV10 elastic bands of one step of the wall, in our DFT code, with starts or steps proposed by the learned potential PET-MAD, 3 runs (180 atoms): 987 to 1,499 s each on 16 vCPUs (AMD EPYC).", "r²SCAN single points in our DFT code, with a search for lower electronic states (180 atoms): 1,205 s on 8 vCPUs (AMD EPYC).", "PBEsol single points in our DFT code, with a search for lower electronic states (180 atoms): 266 s on 8 vCPUs (AMD EPYC).", "LDA single points in our DFT code, with a search for lower electronic states (180 atoms): 233 s on 8 vCPUs (AMD EPYC).", "HSE06 single points in our DFT code, with a search for lower electronic states (180 atoms): 101 s on one H200.", "r²SCAN+rVV10 single points in our DFT code, with a search for lower electronic states (180 atoms): 1,289 s on 16 vCPUs (AMD EPYC).", "r²SCAN single points in our DFT code, with a search for lower electronic states (180 atoms): 5,894 s on 16 vCPUs (Intel Xeon).", "PBEsol single points in our DFT code, with a search for lower electronic states (180 atoms): 1,689 s on 16 vCPUs (Intel Xeon).", "LDA single points in our DFT code, with a search for lower electronic states (180 atoms): 834 s on 16 vCPUs (Intel Xeon).", "HSE06 single points in our DFT code, with a search for lower electronic states (180 atoms): 203 s on one H100."]}